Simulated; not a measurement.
{"formula": "CsGeBr3", "space_group": "R3m", "property": "surface energy and band edges", "of": {"face": "(1 0 -1 1)", "terminations": ["Ge, with 2 Br at 0.15 Å beneath it as cut", "Br, with Cs at 0.12 Å beneath it as cut"]}, "method": {"name": "r²SCAN+rVV10 on a slab", "program": "dft"}, "notes": ["The cut breaks 12.8 Cs–Br (3.92 to 4.01 Å) and 3.2 Ge–Br (2.55 Å) bonds per nm², for the two new faces together.", "The slab's two sides differ, so its energy and stress are their means, and any pair of numbers is in the order of the terminations.", "The slab is bare and stoichiometric. A learned potential (PET-OMat) chose its cut.", "The remaining notes are on the crystal's structure and ground state.", "The gap of a halide in r²SCAN+rVV10 is typically 25 to 35% too narrow, by our tests."], "caution": "Some of these results are doubtful; see the notes after them.", "structure": {"cell": {"a": 7.827, "c": 9.849}, "sites": [["Cs", "3a", 0, 0, 0], ["Ge", "3a", 0, 0, 0.4767], ["Br", "9b", 0.1606, 0.8394, 0.3423]], "relaxed_in": "r²SCAN+rVV10", "starting_structure": "a calculated one from the Materials Project", "slab": {"atoms": 20, "thickness_A": 22.3, "surface_cell": {"a": 5.59, "b": 5.59, "gamma": 91.0}}}, "values": {"mean_surface_energy_J_per_m2": null, "ionisation_energy_eV": null, "electron_affinity_eV": null}, "ground_state": {"method": "r²SCAN+rVV10", "program": "dft", "energy_above_hull_meV_per_atom": 0, "magnetic_order": "none"}, "notes_on_the_results": {"notes": ["As cut, the slab seems to have an electric field inside, from a polar cut or from charge that passes between its sides, and it wasn't relaxed. Another termination of this face needn't have one. Such a field tilts a slab's levels, and makes its energy depend on its thickness. So its figures are unreliable, and none is given as a value."], "on_the_method": {"known_error": "None applies, since it gives no value."}}, "run_times": {"this_property": ["The learned potential PET-OMat, first guess at the structure, which DFT may not use (5 atoms): 13 s on 4 vCPUs (AMD EPYC).", "The learned potential PET-OMat, screening and relaxations of candidate slabs, 5 runs (at most 128 atoms): from 53 s (1 face) to 2.7 min (12 faces) on 16 vCPUs (AMD EPYC), summing to 6.5 min.", "r²SCAN+rVV10 relaxation in a fixed cell, 2 runs (9 k-points, cell with vacuum): 30 s (20 atoms, 6 steps) and 47 s (30 atoms, 4 steps) on 16 vCPUs.", "r²SCAN+rVV10 single point, 10 runs (cell with vacuum): from 15 s (20 atoms, 16 k-points) to 63 s (20 atoms, 100 k-points) on 16 vCPUs (Intel Xeon), summing to 5.5 min.", "r²SCAN+rVV10 single point, 7 runs: from 5 s (5 atoms, 80 k-points) to 77 s (5 atoms, 1,200 k-points) on 4 vCPUs (Intel Xeon), summing to 2.5 min.", "r²SCAN+rVV10 single point with band energies (30 atoms, 12 k-points, bands at 29 k-points, cell with vacuum): 60 s on 16 vCPUs (AMD EPYC).", "r²SCAN+rVV10 single point with band energies, 2 runs (5 atoms, bands at 1 k-point): 7 s (108 k-points) and 7 s (54 k-points) on 4 vCPUs (Intel Xeon).", "HSE06 single point with band energies (5 atoms, 108 k-points, bands at 1 k-point): 16 s on 16 vCPUs (AMD EPYC).", "HSE06 single point (20 atoms, 6 k-points, cell with vacuum): 44 s on 16 vCPUs (Intel Xeon).", "Together these used 4.3 vCPU-hours.", "These runs were for 8 cuts of its faces together."]}}